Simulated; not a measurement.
{"formula": "CuNb2O6", "space_group": "C2/m", "property": "infrared spectrum", "method": {"name": "r²SCAN, from the harmonic vibrations at Γ and the Born charges, with those charges from Berry phases, and with the electronic permittivity in HSE06", "program": "dft", "known_error": "In our tests of r²SCAN on 200 measured infrared and Raman lines of 41 crystals, half of the frequencies were within 1.6% and nine in ten within 7%, soft ones worst, but no intensity was compared with a measurement; none of those tests was on a magnet."}, "notes": ["In our tests HSE06's electronic permittivity was 5% below the measured one in MnO, and 7 to 25% below PBEsol+U's in four oxides.", "By symmetry, the optical modes are 8Ag + 4Bg, seen in Raman spectra alone; and 4Au + 8Bu, seen in infrared spectra alone.", "Only a few kinds of bond are examined in naming a mode's motion, so it may also stretch others.", "The lines are at their harmonic, transverse frequencies. Stability away from Γ wasn't calculated. Intensities are areas, averaged over directions and for a mole of the formula as it's written. A relative one has the largest as 100, and is null where symmetry forbids the line. Brackets give the direction of the field that is absorbed. Only the main shares of the kinetic energy are given.", "The remaining notes are on the crystal's structure and ground state.", "r²SCAN can choose the wrong magnetic order, or give one to a crystal that really has none."], "caution": "Some of these results are doubtful; see the notes after them.", "values": {"infrared_active_lines": 12, "strongest_line_cm-1": 538, "its_intensity_km_per_mol": 3335, "total_intensity_km_per_mol": 10957, "highest_polar_longitudinal_frequency_cm-1": 911, "lines": [{"frequency_cm-1": 23, "symmetry": "Au (∥ b)", "relative_intensity": 3, "raman_active": false, "kinetic_energy": "Cu 78%"}, {"frequency_cm-1": 28, "symmetry": "Bg", "relative_intensity": null, "raman_active": true, "kinetic_energy": "O 91%"}, {"frequency_cm-1": 126, "symmetry": "Bu (⊥ b)", "relative_intensity": 7, "raman_active": false, "kinetic_energy": "Cu 71%, O 22%"}, {"frequency_cm-1": 165, "symmetry": "Ag", "relative_intensity": null, "raman_active": true, "kinetic_energy": "Nb 74%, O 26%"}, {"frequency_cm-1": 165, "symmetry": "Bg", "relative_intensity": null, "raman_active": true, "kinetic_energy": "Nb 87%"}, {"frequency_cm-1": 190, "symmetry": "Au (∥ b)", "relative_intensity": 25, "raman_active": false, "kinetic_energy": "O 74%, Nb 25%"}, {"frequency_cm-1": 195, "symmetry": "Bu (⊥ b)", "relative_intensity": 6, "raman_active": false, "kinetic_energy": "O 76%, Cu 17%"}, {"frequency_cm-1": 213, "symmetry": "Bu (⊥ b)", "relative_intensity": 11, "raman_active": false, "kinetic_energy": "O 52%, Cu 31%, Nb 17%"}, {"frequency_cm-1": 226, "symmetry": "Ag", "relative_intensity": null, "raman_active": true, "kinetic_energy": "Nb 55%, O 45%"}, {"frequency_cm-1": 268, "symmetry": "Bg", "relative_intensity": null, "raman_active": true, "kinetic_energy": "O 99%"}, {"frequency_cm-1": 281, "symmetry": "Ag", "relative_intensity": null, "raman_active": true, "kinetic_energy": "O 94%"}, {"frequency_cm-1": 311, "symmetry": "Au (∥ b)", "relative_intensity": 4, "raman_active": false, "kinetic_energy": "O 96%"}, {"frequency_cm-1": 316, "symmetry": "Ag", "relative_intensity": null, "raman_active": true, "kinetic_energy": "O 65%, Nb 35%"}, {"frequency_cm-1": 326, "symmetry": "Bu (⊥ b)", "relative_intensity": 11, "raman_active": false, "kinetic_energy": "O 64%, Nb 21%"}, {"frequency_cm-1": 450, "symmetry": "Ag", "relative_intensity": null, "raman_active": true, "kinetic_energy": "O 96%"}, {"frequency_cm-1": 455, "symmetry": "Bu (⊥ b)", "relative_intensity": 5, "raman_active": false, "kinetic_energy": "O 69%, Cu 25%"}, {"frequency_cm-1": 475, "symmetry": "Bu (⊥ b)", "relative_intensity": 45, "raman_active": false, "kinetic_energy": "O 81%, Nb 16%"}, {"frequency_cm-1": 502, "symmetry": "Ag", "relative_intensity": null, "raman_active": true, "kinetic_energy": "O 97%"}, {"frequency_cm-1": 538, "symmetry": "Au (∥ b)", "relative_intensity": 100, "raman_active": false, "kinetic_energy": "O 91%", "motion": "stretches Nb–O"}, {"frequency_cm-1": 689, "symmetry": "Bg", "relative_intensity": null, "raman_active": true, "kinetic_energy": "O 97%", "motion": "stretches Nb–O"}, {"frequency_cm-1": 695, "symmetry": "Bu (⊥ b)", "relative_intensity": 78, "raman_active": false, "kinetic_energy": "O 87%", "motion": "stretches Nb–O"}, {"frequency_cm-1": 729, "symmetry": "Ag", "relative_intensity": null, "raman_active": true, "kinetic_energy": "O 87%", "motion": "stretches Nb–O"}, {"frequency_cm-1": 806, "symmetry": "Bu (⊥ b)", "relative_intensity": 32, "raman_active": false, "kinetic_energy": "O 93%", "motion": "stretches Nb–O"}, {"frequency_cm-1": 866, "symmetry": "Ag", "relative_intensity": null, "raman_active": true, "kinetic_energy": "O 90%", "motion": "stretches Nb–O"}]}, "structure": {"cell": {"a": 9.784, "b": 3.781, "c": 6.401, "beta": 113.32}, "sites": [["Cu", "2a", 0, 0, 0], ["Nb", "4i", 0.1846, 0, 0.6535], ["O", "4i", 0.0129, 0, 0.7147], ["O", "4i", 0.3044, 0, 0.4291], ["O", "4i", 0.3456, 0, 0.9144]], "relaxed_in": "r²SCAN", "starting_structure": "a calculated one from the Open Quantum Materials Database"}, "ground_state": {"method": "r²SCAN", "program": "dft", "energy_above_hull_meV_per_atom": 53, "magnetic_order": "antiferromagnetic"}, "notes_on_the_results": {"notes": ["The Born charges, as means over directions and each element's atoms, are 2.44 for Cu, 5.94 for Nb and −2.39 for O. A line's dipole needn't follow from the mean Born charges, since their principal values run from −5.02 to −0.97 for O.", "The polar mode at 23 cm⁻¹ is so soft that a small error in the forces would move it far.", "The remaining notes are on the crystal's structure and ground state.", "Another structure of this formula, a measured one (COD 1006090) in space group P2_1/c, lies 50 meV per atom below the crystal.", "Without a U, the gap in r²SCAN of a compound with moments on an open d shell can be several times too narrow."]}, "run_times": {"this_property": ["r²SCAN finite-difference Γ-point phonons with their ground state, 2 runs (18 atoms, spin-polarised): 3.9 min (120 k-points) and 21 min (432 k-points) on 16 vCPUs.", "r²SCAN single point with Berry-phase polarisation, 19 runs (18 atoms, 10×10×10 k-mesh, spin-polarised): 58 s to 7.3 min each on 16 vCPUs (Intel Xeon), summing to 76 min.", "HSE06 single point (18 atoms, 36 k-points, spin-polarised): 39 s on 16 vCPUs (Intel Xeon).", "HSE06 DFPT permittivity and Born charges with their ground state (18 atoms, 36 k-points, further k-points of its own for the field's response, spin-polarised): 5.6 min on 32 vCPUs (Intel Xeon).", "Together these used 30 vCPU-hours."]}}